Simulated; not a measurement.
{"layers_of": "NH2", "formula": "H2N", "series": "Only the coverage changes.", "face": "Ru(10-11)", "about": "Part of a network of reactions for the thermal atomic layer deposition of Ru on itself. The slab was cut from the crystal at rev-vdW-DF2's lattice (a = 2.711, c = 4.276 Å), and is 6.5 Å thick, with its lowest 50% of atoms held. In rev-vdW-DF2 its surface energy is 10% above that of the lowest face that was tried, (0001). In rev-vdW-DF2's tests of this slab with Cl, CO and an adatom, a finer k-mesh than the energies' moved an energy of adsorption by up to 0.02 eV (1.0%), a wider cell (where the site was the same) by 0.008 eV (0.4%), and more held layers by 0.09 eV (4.8%), where the percentages are of those energies' mean size.", "method": "Plane-wave PAW DFT in our DFT code. rev-vdW-DF2 made the structures and vibrations, from starts that learned potentials proposed, and r²SCAN+rVV10, optB88-vdW and RPBE are single points on those structures. optB88-vdW is close kin to rev-vdW-DF2, so their agreement shows little. RPBE has no dispersion, so it binds large fragments too weakly, to the slab and to each other. A star marks what is adsorbed. Energies are electronic, with no zero-point energy unless they say so. PET-MAD ran with D3 dispersion. The slab is Ru56, with its lowest 28 atoms held, in a cell of 0.93 nm² by 22.5 Å, with a dipole correction. Its k-mesh is 2×2 shifted for structures and 3×3 for energies, which are extrapolated from a Gaussian smearing of 0.2 eV. Each energy had a search for lower electronic states. rev-vdW-DF2's also tested for a magnet, and the other methods have spin only where it found one. Each layer is the lowest that was found with every copy whole and touching the slab, and with no atom of the slab over about 1.8 Å from its site. It has to repeat with the cell, so an order that doesn't fit is missed. Copies may not come within bonding distance, of about 1.25 single bonds, except by metal, Si or B atoms, or as bare P. Nothing here tests a layer against breaking up, or against a compound of the film.", "known_errors": ["Against 9 binding energies of H, O and small molecules on Ru, Rh and Ir, derived from measurements, the mean absolute error was 0.33 eV (29% of the mean size) in rev-vdW-DF2, 0.49 (43%) in r²SCAN+rVV10, 0.33 (29%) in optB88-vdW and 0.29 (25%) in RPBE. In rev-vdW-DF2, all of them were too strong. RPBE's error is mostly that of NH₃ and two alkanes, which it binds too weakly or not at all. In rev-vdW-DF2, 7 differences between them of over 0.2 eV (0.61 on average) were 25% off, and 100% had the right sign. So rev-vdW-DF2 missed our pass mark (0.2 eV and 25%, with differences under 50% off and 85% right in sign). Trends between faces are barely tested. No measured case had a halogen, a precursor or a large ligand, or was on Mo or a compound.", "Against the 7 densest layers seen in vacuum on Ru and Rh, the mean absolute error was 0.10 of a layer (17% of the mean size) in rev-vdW-DF2, 0.14 (23%) in r²SCAN+rVV10, 0.10 (17%) in optB88-vdW and 0.08 (14%) in RPBE. Ours end where one more molecule binds by under 30 kT, partly at assumed temperatures, and Cl's and Br's were 56% and 31% too dense in rev-vdW-DF2, though slow sticking may limit the measured ones. Against 2 measured falls of binding with coverage on Ru, the mean absolute error was 0.18 eV (41% of the mean size) in rev-vdW-DF2, 0.15 (34%) in r²SCAN+rVV10, 0.18 (40%) in optB88-vdW and 0.07 (16%) in RPBE. So rev-vdW-DF2 met our pass mark (20% in the layers, and 0.2 eV and 50% in the falls). No measured case was of a large ligand, or on Mo or a compound.", "For 42 random fragments and faces, a search twice as long from another seed differed by 0.010 eV a copy on average over 216 counts (4% of their mean change with coverage), and 0.24 at worst, where no atom of the slab had moved by over 0.8 Å. Where one had, it was 0.037 eV a copy on average over 69 counts (11% of their mean change with coverage), and 0.23 at worst.", "In 54 random cases with no spin in the narrower cells, VASP's r²SCAN+rVV10 gave the changes in a copy's mean energy with coverage within 0.011 eV of this program's on average (2.4% of their mean size), and 0.05 eV at worst."], "search": "At each count the learned potential PET-MAD began 64 to 96 relaxations, of ordered and random arrangements and of changes to the lowest. Another learned potential also ranked the lowest, with short anneals. DFT relaxed up to 4 of each count, and a lower one may exist.", "reaction": "NH3(g) → NH2* + 0.5 H2(g)", "how_to_read": "A further copy's energy is the mean for those added since the row before. Structures have z from the clean slab's highest atom. Distances between copies leave out H. Only the last listed copy vibrates, with everything else still, and it needn't be a typical one.", "clean_face_in_rev-vdW-DF2": {"sides_Å": [[9.76, 0.0], [-4.88, 9.49]], "repeats_of_its_smallest_cell": 7, "work_function_eV": 5.2, "highest_atoms_Å": "Ru 1.23 8.14 -2.28; Ru 1.23 5.43 -2.28; Ru 6.10 6.79 -2.28; Ru 1.23 2.72 -2.28; Ru 6.10 4.07 -2.28; Ru 1.23 0.01 -2.28; Ru 6.10 1.36 -2.28; Ru 3.48 6.78 -1.94; Ru 3.48 4.07 -1.94; Ru -1.40 5.43 -1.94; Ru 3.48 1.36 -1.94; Ru -1.40 2.72 -1.94; Ru -1.40 8.14 -1.94; Ru 8.35 0.00 -1.94; Ru 0.13 6.78 -0.28; Ru 0.13 4.07 -0.28; Ru 5.01 5.43 -0.28; Ru 0.13 1.36 -0.29; Ru 5.01 2.72 -0.28; Ru 5.01 8.14 -0.29; Ru 5.01 0.01 -0.28; Ru 2.35 8.14 0.00; Ru 2.35 5.43 0.00; Ru -2.53 6.78 0.00; Ru 2.35 2.72 0.00; Ru 7.22 4.07 0.00; Ru 2.35 0.01 0.00; Ru 7.22 1.36 0.00"}, "layers": [{"copies": 1, "per_nm²": 1.1, "each_further_copy_eV": {"rev-vdW-DF2": -1.01, "r²SCAN+rVV10": -1.08, "optB88-vdW": -1.02, "RPBE": -0.47, "range": "0.61 eV, 68% of their mean size (0.07 eV without RPBE)", "signs": "agree"}, "in_rev-vdW-DF2": {"copies_by_their_bonds": {"N to 2 Ru": 1}, "bonds_to_the_slab_Å": {"N–Ru": "2.08"}, "mean_bader_charge_e": -0.31, "work_function_eV": 4.74, "largest_move_of_a_slab_atom_Å": 0.12, "the_last_copy's_wavenumbers_cm-1": "144 337 493 634 700 720 1474 3350 3446", "structure_Å": "N 3.86 5.43 1.54; H 3.94 4.60 2.13; H 3.94 6.27 2.12"}}, {"copies": 4, "per_nm²": 4.3, "each_further_copy_eV": {"rev-vdW-DF2": -0.97, "r²SCAN+rVV10": -1.05, "optB88-vdW": -0.97, "RPBE": -0.41, "range": "0.64 eV, 75% of their mean size (0.08 eV without RPBE)", "signs": "agree"}, "mean_of_all_copies_eV": {"rev-vdW-DF2": -0.98, "r²SCAN+rVV10": -1.06, "optB88-vdW": -0.98, "RPBE": -0.42}, "in_rev-vdW-DF2": {"copies_by_their_bonds": {"N to 2 Ru": 4}, "bonds_to_the_slab_Å": {"N–Ru": "2.09"}, "to_the_nearest_other_copy_Å": "3.55", "mean_bader_charge_e": -0.35, "work_function_eV": 3.64, "largest_move_of_a_slab_atom_Å": 0.12, "the_last_copy's_wavenumbers_cm-1": "157 329 486 629 695 714 1454 3336 3440", "structure_Å": "N 2.57 4.04 1.62; H 3.48 4.02 2.10; H 1.81 4.04 2.31; N -0.98 4.08 1.53; H -0.92 3.24 2.11; H -0.93 4.92 2.11; N -2.31 8.16 1.63; H -3.07 8.17 2.31; H -1.40 8.19 2.10; N 3.90 8.12 1.53; H 3.95 7.28 2.11; H 3.96 8.96 2.11"}}, {"copies": 7, "per_nm²": 7.6, "each_further_copy_eV": {"rev-vdW-DF2": -0.61, "r²SCAN+rVV10": -0.7, "optB88-vdW": -0.61, "RPBE": 0.02, "range": "0.72 eV, 148% of their mean size (0.09 eV without RPBE)", "signs": "too near zero to tell"}, "mean_of_all_copies_eV": {"rev-vdW-DF2": -0.82, "r²SCAN+rVV10": -0.9, "optB88-vdW": -0.82, "RPBE": -0.24}, "in_rev-vdW-DF2": {"copies_by_their_bonds": {"N to 2 Ru": 7}, "bonds_to_the_slab_Å": {"N–Ru": "2.05 to 2.16"}, "to_the_nearest_other_copy_Å": "2.86 to 3.46", "mean_bader_charge_e": -0.37, "work_function_eV": 2.84, "largest_move_of_a_slab_atom_Å": 0.21, "the_last_copy's_wavenumbers_cm-1": "151 363 478 626 728 759 1450 3311 3411", "structure_Å": "N 1.00 3.59 1.58; H 1.35 4.35 2.18; H 0.50 2.90 2.16; N -0.99 6.75 1.54; H -0.96 5.90 2.10; H -0.96 7.59 2.12; N 4.00 2.72 1.54; H 4.10 3.55 2.14; H 4.06 1.86 2.10; N 7.34 2.88 1.66; H 8.21 2.87 2.20; H 6.54 2.88 2.31; N 1.06 0.55 1.57; H 1.46 1.21 2.24; H 0.72 -0.27 2.07; N 7.51 0.03 1.69; H 8.44 0.08 2.14; H 6.79 0.02 2.41; N 2.47 6.65 1.69; H 1.67 6.70 2.33; H 3.35 6.68 2.22"}}, {"copies": 9, "per_nm²": 9.7, "each_further_copy_eV": {"rev-vdW-DF2": -0.5, "r²SCAN+rVV10": -0.6, "optB88-vdW": -0.51, "RPBE": 0.17, "range": "0.77 eV, 173% of their mean size (0.10 eV without RPBE)", "signs": "differ, but only by RPBE's"}, "mean_of_all_copies_eV": {"rev-vdW-DF2": -0.75, "r²SCAN+rVV10": -0.84, "optB88-vdW": -0.75, "RPBE": -0.14}, "in_rev-vdW-DF2": {"copies_by_their_bonds": {"N to 2 Ru": 9}, "bonds_to_the_slab_Å": {"N–Ru": "2.06 to 2.13"}, "to_the_nearest_other_copy_Å": "2.87 to 3.07", "mean_bader_charge_e": -0.39, "work_function_eV": 2.5, "largest_move_of_a_slab_atom_Å": 0.23, "the_last_copy's_wavenumbers_cm-1": "182 354 470 611 690 746 1452 3303 3391", "structure_Å": "N 0.96 3.60 1.58; H 1.31 4.37 2.16; H 0.46 2.93 2.16; N -0.91 6.47 1.55; H -0.86 5.50 1.88; H -0.90 7.08 2.37; N 4.00 3.03 1.55; H 4.05 4.00 1.89; H 4.03 2.41 2.37; N -0.88 9.49 1.54; H -0.80 8.67 2.15; H -0.80 10.31 2.14; N 7.30 2.88 1.68; H 8.15 2.84 2.25; H 6.48 2.84 2.30; N 0.94 0.59 1.60; H 1.33 1.24 2.29; H 0.51 -0.19 2.10; N 5.81 6.01 1.58; H 5.35 6.74 2.14; H 6.18 5.29 2.20; N 7.41 0.02 1.69; H 8.29 0.08 2.21; H 6.63 0.01 2.36; N 2.44 6.63 1.68; H 1.62 6.68 2.30; H 3.29 6.63 2.25"}}, {"copies": 10, "per_nm²": 10.8, "each_further_copy_eV": {"rev-vdW-DF2": 0.53, "r²SCAN+rVV10": 0.39, "optB88-vdW": 0.62, "RPBE": 1.46, "range": "1.07 eV, 143% of their mean size (0.23 eV without RPBE)", "signs": "agree"}, "mean_of_all_copies_eV": {"rev-vdW-DF2": -0.62, "r²SCAN+rVV10": -0.71, "optB88-vdW": -0.61, "RPBE": 0.02}, "in_rev-vdW-DF2": {"copies_by_their_bonds": {"N to 2 Ru": 10}, "bonds_to_the_slab_Å": {"N–Ru": "2.05 to 2.21"}, "to_the_nearest_other_copy_Å": "2.78 to 2.92", "mean_bader_charge_e": -0.39, "work_function_eV": 2.4, "largest_move_of_a_slab_atom_Å": 0.22, "the_last_copy's_wavenumbers_cm-1": "285 349 455 615 683 782 1446 3278 3372", "structure_Å": "N -3.86 7.60 1.57; H -3.45 8.31 2.18; H -4.31 6.89 2.15; N -0.83 9.48 1.50; H -0.68 8.63 2.05; H -0.60 10.28 2.09; N 5.91 4.79 1.56; H 6.37 5.43 2.21; H 5.52 4.00 2.08; N 7.81 2.75 1.58; H 8.79 2.72 1.85; H 7.21 2.74 2.42; N 2.74 6.74 1.60; H 3.68 6.79 1.99; H 2.06 6.75 2.37; N 1.00 0.96 1.58; H 1.36 1.72 2.17; H 0.43 0.34 2.16; N 3.77 2.90 1.55; H 3.73 3.85 1.93; H 3.68 2.25 2.33; N 2.36 9.49 1.73; H 3.19 9.48 2.33; H 1.52 9.48 2.32; N -1.00 6.51 1.54; H -1.04 7.10 2.38; H -1.08 5.54 1.84; N 1.07 4.47 1.54; H 0.65 5.16 2.17; H 1.49 3.73 2.11"}}, {"copies": 11, "per_nm²": 11.9, "each_further_copy_eV": {"rev-vdW-DF2": 1.22, "r²SCAN+rVV10": 1.17, "optB88-vdW": 1.25, "RPBE": 2.0, "range": "0.83 eV, 59% of their mean size (0.08 eV without RPBE)", "signs": "agree"}, "mean_of_all_copies_eV": {"rev-vdW-DF2": -0.45, "r²SCAN+rVV10": -0.54, "optB88-vdW": -0.45, "RPBE": 0.2}, "in_rev-vdW-DF2": {"copies_by_their_bonds": {"N to 2 Ru": 9, "N to 1 Ru": 2}, "bonds_to_the_slab_Å": {"N–Ru": "2.04 to 2.17"}, "to_the_nearest_other_copy_Å": "2.65 to 2.81", "mean_bader_charge_e": -0.38, "work_function_eV": 2.73, "largest_move_of_a_slab_atom_Å": 0.17, "the_last_copy_is_bonded": "N to 2 Ru", "the_last_copy's_wavenumbers_cm-1": "311 407 503 571 674 757 1478 3319 3415", "structure_Å": "N 2.79 4.08 1.53; H 3.74 4.20 1.88; H 2.12 4.07 2.31; N 5.99 5.08 1.50; H 6.38 5.80 2.12; H 5.62 4.26 2.05; N 7.70 2.73 1.50; H 7.07 2.77 2.31; H 8.66 2.61 1.82; N 2.38 9.50 1.70; H 3.22 9.52 2.29; H 1.55 9.46 2.31; N 1.08 1.84 1.54; H 1.51 1.15 2.16; H 0.73 2.69 2.05; N 2.65 6.79 1.66; H 1.93 6.83 2.40; H 3.58 6.77 2.08; N 0.14 4.29 1.93; H 0.65 5.12 2.22; H -0.78 4.33 2.38; N -3.88 8.52 1.55; H -3.53 7.76 2.14; H -4.43 9.16 2.13; N -1.06 6.78 1.48; H -1.00 5.88 1.96; H -1.09 7.52 2.18; N 5.03 2.63 1.96; H 5.60 1.85 2.30; H 4.13 2.57 2.45; N -0.94 9.60 1.47; H -0.90 10.55 1.83; H -0.81 8.97 2.26"}}, {"copies": 14, "per_nm²": 15.1, "each_further_copy_eV": {"rev-vdW-DF2": 1.7, "r²SCAN+rVV10": 1.7, "optB88-vdW": 1.74, "RPBE": 2.55, "range": "0.85 eV, 44% of their mean size (0.04 eV without RPBE)", "signs": "agree"}, "mean_of_all_copies_eV": {"rev-vdW-DF2": 0.01, "r²SCAN+rVV10": -0.06, "optB88-vdW": 0.02, "RPBE": 0.7}, "in_rev-vdW-DF2": {"copies_by_their_bonds": {"N to 2 Ru": 7, "N to 1 Ru": 7}, "bonds_to_the_slab_Å": {"N–Ru": "2.01 to 2.11"}, "to_the_nearest_other_copy_Å": "2.49", "mean_bader_charge_e": -0.33, "work_function_eV": 3.5, "largest_move_of_a_slab_atom_Å": 0.1, "the_last_copy_is_bonded": "N to 2 Ru", "the_last_copy's_wavenumbers_cm-1": "405 552 573 715 922 1027 1356 2973 3452", "structure_Å": "N 2.60 6.78 1.47; H 3.53 6.69 1.88; H 1.81 6.70 2.15; N 0.16 4.18 1.92; H 0.45 5.14 2.17; H -0.67 3.98 2.48; N 5.04 5.53 1.92; H 5.33 6.50 2.17; H 4.21 5.34 2.48; N 0.16 1.47 1.92; H 0.45 2.43 2.17; H -0.67 1.27 2.48; N 0.16 6.89 1.92; H 0.45 7.85 2.17; H -0.67 6.69 2.48; N 5.04 0.11 1.92; H 5.33 1.07 2.17; H 4.21 -0.08 2.48; N 5.04 8.24 1.92; H 5.33 9.21 2.17; H 4.21 8.05 2.49; N 7.48 2.71 1.47; H 8.41 2.62 1.88; H 6.69 2.63 2.15; N -2.27 5.42 1.47; H -1.35 5.34 1.88; H -3.07 5.34 2.14; N 2.60 9.49 1.47; H 3.53 9.40 1.88; H 1.81 9.41 2.15; N -2.27 8.13 1.47; H -1.35 8.05 1.88; H -3.06 8.05 2.15; N 2.60 4.07 1.47; H 3.53 3.98 1.88; H 1.81 3.98 2.15; N 5.04 2.82 1.92; H 4.21 2.63 2.49; H 5.33 3.79 2.17; N 2.60 1.36 1.47; H 1.81 1.28 2.15; H 3.53 1.27 1.88"}}], "denser_layers": "With 15 copies PET-MAD's relaxations left no such layer: two copies came within bonding distance (32 starts). DFT didn't try that count. So the last row is where the search ended, and a real layer may saturate before or after it.", "whether_the_methods_agree_on_further_copies": {"margin_eV": 0.05, "on_each_member's_sign": {"agree": 5, "disagree": 1, "too_close_to_tell": 1}, "on_each_pair's_order": {"agree": 20, "disagree": 0, "too_close_to_tell": 1}}, "run_times": ["a search for a fragment's layers with the learned potential PET-MAD (119 atoms): 1,797 s on 16 vCPUs (AMD EPYC).", "anneals by molecular dynamics, and relaxations with a learned potential, and not DFT, 7 runs (59 to 98 atoms): 90 to 115 s each on one shared H100.", "relaxations with a learned potential, and not DFT, 7 runs (59 to 98 atoms): 1 to 2 s each on one shared H100.", "rev-vdW-DF2 relaxation of a slab in our DFT code, 28 runs (56 to 98 atoms): 27 to 179 s each on 16 vCPUs (AMD EPYC, Intel Xeon).", "rev-vdW-DF2 single point on a slab in our DFT code, with a search for lower electronic states, 9 runs (56 to 98 atoms): 19 to 407 s each on 16 vCPUs (AMD EPYC, Intel Xeon).", "r²SCAN+rVV10 single point on a slab in our DFT code, with a search for lower electronic states, 8 runs (56 to 98 atoms): 130 to 417 s each on 16 vCPUs (AMD EPYC, Intel Xeon).", "optB88-vdW single point on a slab in our DFT code, with a search for lower electronic states, 8 runs (56 to 98 atoms): 30 to 105 s each on 16 vCPUs (AMD EPYC, Intel Xeon).", "RPBE single point on a slab in our DFT code, with a search for lower electronic states, 8 runs (56 to 98 atoms): 26 to 96 s each on 16 vCPUs (AMD EPYC, Intel Xeon).", "rev-vdW-DF2 force constants of an adsorbate by finite differences in our DFT code, 7 runs (59 to 98 atoms): 195 to 619 s each on 16 vCPUs (AMD EPYC, Intel Xeon)."]}